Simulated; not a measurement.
{"formula": "La2Ni4PdGe3", "space_group": "P-4m2", "property": "Bader charges", "method": {"name": "r²SCAN, with Bader's analysis of the density", "program": "our DFT code", "known_error": "In our tests on over 100 crystals, our DFT code's and VASP's mean charges of an element differed by 0.01 e in the median, and by about 0.3 e at most, in perchlorates, where our DFT code's match a calculation with all the electrons."}, "notes": ["Sites are numbered by element in the order of the structure's list, and are given only where an element's atoms differ by 0.05 e or more.", "A Bader charge is not an oxidation state: in a salt it's usually smaller, and in an alloy it also counts how the atoms share the space.", "Our own script averages the atoms' charges, and gives any maximum of the density on a bond between two like atoms of a non-metal or metalloid to those atoms.", "Electrons between the atoms, as in an electride, count as an atom's unless the density has a maximum there."], "structure": {"cell": {"a": 4.178, "c": 9.821}, "sites": [["La", "2g", 0, 0.5, 0.2517], ["Ni", "1a", 0, 0, 0], ["Ni", "1b", 0.5, 0.5, 0], ["Ni", "2g", 0, 0.5, 0.6384], ["Pd", "1c", 0.5, 0.5, 0.5], ["Ge", "1d", 0, 0, 0.5], ["Ge", "2g", 0, 0.5, 0.8803]], "relaxed_in": "r²SCAN", "starting_structure": "a calculated one from the Alexandria database"}, "values": {"mean_charges_e": {"La": 1.56, "Ni": -0.34, "Pd": -0.59, "Ge": -0.39}, "charges_of_unlike_sites_e": {"Ni1": -0.32, "Ni2": -0.32, "Ni3": -0.37, "Ge1": -0.33, "Ge2": -0.42}, "mean_basin_volumes_Å3": {"La": 20.4, "Ni": 14.4, "Pd": 18.6, "Ge": 18.1}}, "ground_state": {"method": "r²SCAN", "program": "our DFT code", "energy_above_hull_meV_per_atom": 38, "magnetic_order": "none"}, "run_times": {"this_property": ["Our DFT code, r²SCAN single point with Bader charges (10 atoms, 576 k-points): 61 s on 4 vCPUs (AMD EPYC)."]}}